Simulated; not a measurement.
{"film": "amorphous In–Ga–Zn oxide (In:Ga:Zn = 2:1:1)", "defect": "one added H", "series": "Added H atoms in amorphous In–Ga–Zn oxide (In:Ga:Zn = 2:1:1), from site to site", "method": "Plane-wave PAW DFT in our DFT code, at the one k-point (¼, ¼, ¼) and at the film's own fixed lattice. r²SCAN found the structures, with the middle of a smooth cutoff at 330 eV in the searches and then at 540 eV. HSE06, DD-PBE0 and HISS are single points at those structures, at 510 eV. DD-PBE0 has 1/ε∞ = 0.267 of exact exchange, by the film's calculated ε∞, and HISS is a double range-separated hybrid. An even number of electrons was relaxed without spin, and then tested for a lower magnetic state in r²SCAN, but in the hybrids only at saddles with a narrow gap. \"HSE06, relaxed\" is no single point, but has each structure converged again in HSE06. At each charge DFT relaxed starting structures about the site, and for a full shell that stayed there a learned potential proposed more. The lowest form at the site was taken, which needn't be the lowest in the cell. Where hops were searched, it then settled, step by step, into any lower minimum that it reaches with its electrons kept, either over less than 0.2 eV or, if that minimum is no hop away, by a way no higher than its lowest hop. Values are for the settled form unless they say otherwise. H was searched throughout one sphere, of radius 3.5 Å about an O, so its forms lie at different places. At +1 it's a hydroxyl. At −1 it was searched as H⁻ on metal, and separately as a hydroxyl beside two electrons that metals trap within 4.2 Å of the H, and a level takes the lower of those in each method unless it says otherwise. That second search mostly began by drawing two metals together as the O between them made way. It had no learned potential, hops or settling, so how fast its form arises is unknown, and charge 0 wasn't started from it. A hop moves an O or H by over 1.5 Å to another site, or changes what an H is bonded to. It keeps any trapped electrons at every minimum and saddle on its way, and in r²SCAN has a barrier back of at least 0.15 eV. Its barrier is r²SCAN's highest saddle over the start, with no zero-point energy or correction for images. Where it has several, those within 0.1 eV of that one were tested too, and some lower ones, as where its prefactor is large. Its rate adds the waiting time over any of them that lengthens the wait by a quarter or more in some method. An untested one may still be the slowest. A rate is along that one way, and counts no time in any minimum but the start. A hop's end may fall further. A single hop may be undone, so these aren't the activation energies of diffusion. Climbing-image nudged elastic bands (NEBs) ran towards the likeliest neighbouring minima. A saddle was sought at each hump, and any that converged was relaxed down both sides, until saddles, or NEBs with no hump, joined the two ends, or a few rounds had run. The lowest hops found are given, with each sort of end in turn. Rates are from harmonic transition-state theory with quantum modes and no thermal expansion, times Skodje and Truhlar's tunnelling factor for a parabolic barrier. A prefactor is one saddle's rate divided by exp(−barrier/kT), so it includes the zero-point energy, which the barrier leaves out. Every method's rate has r²SCAN's prefactor, in which any other mode within 15 cm⁻¹ of zero counts as 15. The modes are the whole cell's, at the lower cutoff. Structures and charges are r²SCAN's. In, Ga and Zn count as bonded to O within 2.65, 2.35 and 2.5 Å, and to H within 2.45, 2.2 and 2.25. A bond to O is broken or made if it passes that by 0.15 Å on both sides. Coordinates are in Å from the O, the vacant site, the H or the middle of two H.", "film's_making": "The film is modelled by 8 cubic, periodic and stoichiometric cells of 171 atoms, with no surface and no hydrogen of their own. A learned potential cooled each from a melt, at 10 K/ps from 1,900 to 700 K, at no pressure. r²SCAN relaxed the cells to zero pressure, though a cube keeps a shear stress of about 1 GPa, and aged them: it put a vacancy (neutral, and +2) or a proton at each O, or a hydride beside each metal atom, relaxed, undid that and relaxed again, and kept any form that was over 0.04 eV lower with no O–O or metal–metal bond. A wider search can still find lower ones. A sputtered or ALD film isn't made so, and its structure may differ.", "known_errors": "At 34 sites r²SCAN's search was repeated with twice the effort and another seed. Of their 50 lowest barriers, 37 stayed within 0.05 eV. The rest moved by a median of 24%, and three several-fold, mostly as the defect began in another form. At the full cutoff and with opposite finite differences, 12 hops' r²SCAN prefactors moved by 0.08 of a decade (root mean square; 20%), but the harmonic approximation itself wasn't tested. Converged again in cells eight times as large, in r²SCAN at the lower cutoff, 61 barriers moved by 0.10 eV (root mean square; 12% of their mean), and most where the defect rearranges the film widely. Nine more had saddles whose filled level lay over r²SCAN's conduction edge or within 0.3 eV of it, and at least four of those ionised. Even with their electrons kept at the defect, the nine fell by 25% on average (17% in HSE06 at those structures), and two by over 75%. At the same structures, 31 r²SCAN barriers differed in VASP by 0.05 eV (root mean square; 6%). Against the RPA at the same structures, 36 barriers of defects with H were on average 12% lower in r²SCAN, and 7 to 8% in HSE06 and DD-PBE0, while HISS's scattered by 12%. For 24 of bare vacancies, the root mean square difference was 5% in HSE06 and DD-PBE0, 10% in r²SCAN and 14% in HISS. ", "lab_check": "We found no measurement of single hops in a film, or of H⁻'s, so only H⁺'s long-range diffusion was tested. For H⁺ in crystalline In₂O₃, HSE06's diffusivity at 450 °C was 6 times the measured one, within our bar of 30 times, but its activation energy was 44% (0.21 eV) too high, which misses our bar of 25%. In amorphous InGaZnO₄, HSE06's diffusivity (a geometric mean of eight cells) was off from four measured ones by a factor of 12 (from the logarithms' root mean square), within the bar of 30, being about 12 times too low at 100 °C and 19 times too high at 400. Its activation energy was 54% (0.44 eV) over the slope through those four, which misses the bar of 25%, and the other methods' were 46 to 68% over. The search was widened after the first comparison, in which HSE06 had a factor of 14 and 61%. The four are from one study, by way of a later paper's figure, of films rich in H whose ratio we took to be 1:1:1, and don't lie on one line: deuterium's slope up to 200 °C is 0.89 eV, and H's from 300 °C is 1.29. In crystalline ZnO, where we set no bar as measured slopes disagree, HSE06's diffusivity at 300 °C was about 85 times two measured ones, which traps may lower. Models of films' anneals and transistors' drift that were built on like calculations have missed their tests against measurements.", "cell": {"atoms": "In36 Ga18 Zn18 O99", "side_Å": 13.19, "film's_density_g/cm³": 6.1}, "site": "cell 5, site 146, an O that was chosen at random, apart from its cell's others", "charges": [{"charge": "+1", "start": {"hydrogen_is": "a hydroxyl", "hydrogen": [{"nearest_O_Å": 0.966, "next_O_Å": 2.4, "between_those_O_Å": 2.77, "nearest_O's_metals": "Ga at 1.89 Å (4 O), In at 2.22 Å (6 O)", "Bader_charge_e": 0.61}]}, "search": "17 relaxations at neighbouring places, 48 NEBs and 71 saddles", "hops": [{"hop": "the proton moves to another O", "saddles_on_the_way": 1, "H_moves_Å": [1.66], "film's_change": {"furthest_move": "O by 0.32 Å"}, "saddle": {"its_unstable_mode_moves_most": "H", "hydrogen": [{"nearest_O_Å": 1.228, "next_O_Å": 1.25, "between_those_O_Å": 2.41, "nearest_O's_metals": "Ga at 1.85 Å (4 O), In at 2.20 Å (6 O), In at 2.65 Å (6 O)", "Bader_charge_e": 0.61}], "atoms_within_3.5_Å_of_the_moving_H_xyz": "H 0.00 0.00 0.00; O -1.11 -0.29 0.43; O 1.02 0.71 -0.11; Ga -1.80 1.38 0.05; In 0.64 0.81 2.08; Zn 2.61 -0.11 -0.87; O -0.90 2.21 1.43; O -1.20 2.54 -1.31; In 0.98 2.81 -0.91; O 1.25 -1.07 2.69; In -2.38 -1.66 1.61", "imaginary_wavenumber_cm⁻¹": 1121}, "end": {"hydrogen_is": "a hydroxyl", "hydrogen": [{"nearest_O_Å": 0.973, "next_O_Å": 2.06, "between_those_O_Å": 2.7, "nearest_O's_metals": "Zn at 2.01 Å (4 O), In at 2.26 Å (6 O), In at 2.34 Å (6 O)", "Bader_charge_e": 0.6}]}, "end_over_the_start_eV": {"r²SCAN": 0.09, "HSE06": 0.14, "DD-PBE0": 0.14, "HISS": 0.17, "HSE06, relaxed": 0.13}, "barrier_eV": {"r²SCAN": 0.49, "HSE06": 0.54, "DD-PBE0": 0.56, "HISS": 0.67, "HSE06, relaxed": 0.53}, "barrier's_range_across_methods": {"eV": 0.17, "percent_of_their_mean": 31}, "zero-point_change_eV": -0.14, "rates": {"100 °C": {"prefactor_THz": 2000.0, "log10_of_the_rate_per_second": {"r²SCAN": 8.6, "HSE06": 8.1, "DD-PBE0": 7.8, "HISS": 6.3, "HSE06, relaxed": 8.1}, "range_in_decades": 2.3, "H's_rate_over_D's": 6.0}, "250 °C": {"prefactor_THz": 410.0, "log10_of_the_rate_per_second": {"r²SCAN": 9.9, "HSE06": 9.4, "DD-PBE0": 9.3, "HISS": 8.2, "HSE06, relaxed": 9.5}, "range_in_decades": 1.7, "H's_rate_over_D's": 3.4}, "400 °C": {"prefactor_THz": 190.0, "log10_of_the_rate_per_second": {"r²SCAN": 10.6, "HSE06": 10.3, "DD-PBE0": 10.1, "HISS": 9.3, "HSE06, relaxed": 10.3}, "range_in_decades": 1.3, "H's_rate_over_D's": 2.6}}}, {"hop": "the proton moves to another O", "saddles_on_the_way": 1, "H_moves_Å": [1.68], "film's_change": {"furthest_move": "O by 0.45 Å"}, "saddle": {"its_unstable_mode_moves_most": "H", "hydrogen": [{"nearest_O_Å": 1.218, "next_O_Å": 1.27, "between_those_O_Å": 2.41, "nearest_O's_metals": "Ga at 1.91 Å (4 O), In at 2.25 Å (5 O), In at 2.35 Å (6 O)", "Bader_charge_e": 0.62}], "atoms_within_3.5_Å_of_the_moving_H_xyz": "H 0.00 0.00 0.00; O -0.38 -1.16 -0.01; O -0.17 1.22 0.34; In -1.59 0.13 1.54; In -1.87 -1.08 -1.69; Ga 0.29 -2.76 0.79; Ga -0.63 2.94 -0.27; O -3.04 -0.40 0.06; O -0.39 -0.30 3.23; O 1.46 -2.19 2.12; O 2.34 0.68 2.46; In 1.72 2.49 1.71", "imaginary_wavenumber_cm⁻¹": 1211}, "end": {"hydrogen_is": "a hydroxyl", "hydrogen": [{"nearest_O_Å": 0.971, "next_O_Å": 2.43, "between_those_O_Å": 2.87, "nearest_O's_metals": "Ga at 1.95 Å (4 O), In at 2.35 Å (6 O), In at 2.45 Å (5 O)", "Bader_charge_e": 0.6}]}, "end_over_the_start_eV": {"r²SCAN": 0.14, "HSE06": 0.19, "DD-PBE0": 0.2, "HISS": 0.27, "HSE06, relaxed": 0.19}, "barrier_eV": {"r²SCAN": 0.64, "HSE06": 0.69, "DD-PBE0": 0.71, "HISS": 0.84, "HSE06, relaxed": 0.69}, "barrier's_range_across_methods": {"eV": 0.19, "percent_of_their_mean": 27}, "zero-point_change_eV": -0.14, "rates": {"100 °C": {"prefactor_THz": 2400.0, "log10_of_the_rate_per_second": {"r²SCAN": 6.7, "HSE06": 6.0, "DD-PBE0": 5.7, "HISS": 4.1, "HSE06, relaxed": 6.1}, "range_in_decades": 2.6, "H's_rate_over_D's": 6.9}, "250 °C": {"prefactor_THz": 420.0, "log10_of_the_rate_per_second": {"r²SCAN": 8.4, "HSE06": 8.0, "DD-PBE0": 7.7, "HISS": 6.5, "HSE06, relaxed": 8.0}, "range_in_decades": 1.9, "H's_rate_over_D's": 3.6}, "400 °C": {"prefactor_THz": 190.0, "log10_of_the_rate_per_second": {"r²SCAN": 9.5, "HSE06": 9.1, "DD-PBE0": 8.9, "HISS": 8.0, "HSE06, relaxed": 9.1}, "range_in_decades": 1.5, "H's_rate_over_D's": 2.7}}}, {"hop": "the proton moves to another O", "saddles_on_the_way": 2, "H_moves_Å": [4.11], "film's_change": {"furthest_move": "O by 0.45 Å"}, "saddle": {"its_unstable_mode_moves_most": "H", "hydrogen": [{"nearest_O_Å": 1.218, "next_O_Å": 1.3, "between_those_O_Å": 2.44, "nearest_O's_metals": "Ga at 1.89 Å (4 O), In at 2.17 Å (5 O), In at 2.37 Å (6 O)", "Bader_charge_e": 0.61}], "atoms_within_3.5_Å_of_the_moving_H_xyz": "H 0.00 0.00 0.00; O -0.86 -0.45 0.73; O 1.02 -0.15 -0.79; In 0.24 -2.12 -0.54; Ga 0.88 1.27 -2.07; O -0.92 1.20 -2.12; In -0.06 -0.97 2.68; Ga -2.74 -0.61 0.60; O 1.22 -2.32 1.31; O 1.93 2.30 -0.96; In 3.20 0.57 -0.21; O -1.43 -2.30 -1.87; O -0.27 3.23 1.20; O -3.34 -0.03 -0.97", "imaginary_wavenumber_cm⁻¹": 1225}, "end": {"hydrogen_is": "a hydroxyl", "hydrogen": [{"nearest_O_Å": 0.974, "next_O_Å": 2.51, "between_those_O_Å": 3.2, "nearest_O's_metals": "Ga at 1.96 Å (4 O), In at 2.28 Å (5 O), In at 2.41 Å (6 O)", "Bader_charge_e": 0.61}]}, "end_over_the_start_eV": {"r²SCAN": 0.4, "HSE06": 0.48, "DD-PBE0": 0.49, "HISS": 0.57, "HSE06, relaxed": 0.48}, "barrier_eV": {"r²SCAN": 1.19, "HSE06": 1.28, "DD-PBE0": 1.31, "HISS": 1.46, "HSE06, relaxed": 1.29}, "barrier's_range_across_methods": {"eV": 0.27, "percent_of_their_mean": 21}, "zero-point_change_eV": -0.14, "other_saddles_that_slow_it": [{"over_r²SCAN's_highest_eV": {"r²SCAN": -0.2, "HSE06": -0.31, "DD-PBE0": -0.34, "HISS": -0.5}, "imaginary_wavenumber_cm⁻¹": 347, "zero-point_change_eV": 0.01, "prefactor_THz": {"100 °C": 3.6, "250 °C": 3.9, "400 °C": 4.1}}], "rates": {"100 °C": {"prefactor_THz": 1100.0, "log10_of_the_rate_per_second": {"r²SCAN": -1.2, "HSE06": -2.3, "DD-PBE0": -2.6, "HISS": -4.7, "HSE06, relaxed": -2.3}, "range_in_decades": 3.4, "H's_rate_over_D's": 4.8}, "250 °C": {"prefactor_THz": 190.0, "log10_of_the_rate_per_second": {"r²SCAN": 2.6, "HSE06": 1.9, "DD-PBE0": 1.7, "HISS": 0.2, "HSE06, relaxed": 1.9}, "range_in_decades": 2.4, "H's_rate_over_D's": 2.7}, "400 °C": {"prefactor_THz": 83.0, "log10_of_the_rate_per_second": {"r²SCAN": 4.8, "HSE06": 4.3, "DD-PBE0": 4.1, "HISS": 3.0, "HSE06, relaxed": 4.3}, "range_in_decades": 1.8, "H's_rate_over_D's": 2.1}}, "notes": ["Its rates, and H's over D's (in r²SCAN), count the other saddle given too, while the barrier and the prefactor beside them are those of r²SCAN's highest alone. A height over it is from single points at both saddles, as the search left them, with spin tested only at a narrow gap. Relaxed HSE06 takes HSE06's."]}]}, {"charge": "−1", "start": {"hydrogen_is": "H on metal", "hydrogen": [{"nearest_O_Å": 2.518, "its_metals": "In at 1.88 Å (5 O), In at 1.93 Å (4 O)", "Bader_charge_e": -0.45}]}, "search": "40 relaxations at neighbouring places, 17 NEBs and 23 saddles", "ionising": "It can give electrons to the conduction band, as it becomes a hydroxyl. In r²SCAN the lowest such way found has its top 1.03 eV over the start. That is only an upper bound, and has no rate, since the band lies well over its true edge at this k-point.", "hops": [{"hop": "H moves among the metals", "saddles_on_the_way": 1, "H_moves_Å": [2.88], "film's_change": {"furthest_move": "O by 1.81 Å", "move_over_0.5_Å": "3 O, 1 In and 1 Zn", "bonds_broken": "3 In–O, 1 Ga–O and 1 Zn–O", "bonds_made": "1 In–O and 1 Zn–O"}, "saddle": {"its_unstable_mode_moves_most": "H", "hydrogen": [{"nearest_O_Å": 2.571, "its_metals": "In at 1.83 Å (4 O), In at 2.43 Å (5 O)", "Bader_charge_e": -0.42}], "atoms_within_3.5_Å_of_the_moving_H_xyz": "H 0.00 0.00 0.00; In -0.62 0.35 -1.69; In 1.65 0.37 1.75; O 2.21 -1.31 0.03; O -2.28 -0.60 1.19; O 1.08 1.68 -1.76; O -1.70 -1.55 -1.62; O -0.06 1.63 2.37; In -1.84 -2.41 0.28; O 2.70 1.45 0.26; Zn -1.87 0.94 2.28; O -2.31 1.54 -1.41; Ga 1.60 2.83 -0.46; O 1.58 -1.44 2.72; In 3.27 -0.04 -1.23", "imaginary_wavenumber_cm⁻¹": 39}, "end": {"hydrogen_is": "H on metal", "hydrogen": [{"nearest_O_Å": 2.466, "its_metals": "In at 1.80 Å (4 O), In at 2.26 Å (5 O)", "Bader_charge_e": -0.39}]}, "end_over_the_start_eV": {"r²SCAN": 0.29, "HSE06": 0.21, "DD-PBE0": 0.2, "HISS": 0.1, "HSE06, relaxed": 0.2}, "barrier_eV": {"r²SCAN": 0.68, "HSE06": 0.61, "DD-PBE0": 0.61, "HISS": 0.59, "HSE06, relaxed": 0.6}, "barrier's_range_across_methods": {"eV": 0.09, "percent_of_their_mean": 14}, "zero-point_change_eV": 0.0, "rates": {"100 °C": {"prefactor_THz": 3.6, "log10_of_the_rate_per_second": {"r²SCAN": 3.4, "HSE06": 4.3, "DD-PBE0": 4.3, "HISS": 4.6, "HSE06, relaxed": 4.4}, "range_in_decades": 1.2, "H's_rate_over_D's": 1.2}, "250 °C": {"prefactor_THz": 3.6, "log10_of_the_rate_per_second": {"r²SCAN": 6.0, "HSE06": 6.6, "DD-PBE0": 6.7, "HISS": 6.9, "HSE06, relaxed": 6.7}, "range_in_decades": 0.8, "H's_rate_over_D's": 1.1}, "400 °C": {"prefactor_THz": 3.5, "log10_of_the_rate_per_second": {"r²SCAN": 7.5, "HSE06": 8.0, "DD-PBE0": 8.0, "HISS": 8.1, "HSE06, relaxed": 8.0}, "range_in_decades": 0.6, "H's_rate_over_D's": 1.1}}}, {"hop": "H moves among the metals", "saddles_on_the_way": 1, "H_moves_Å": [4.8], "film's_change": {"furthest_move": "O by 1.62 Å", "move_over_0.5_Å": "3 O", "bonds_broken": "3 In–O and 1 Ga–O", "bonds_made": "2 In–O"}, "saddle": {"its_unstable_mode_moves_most": "H", "hydrogen": [{"nearest_O_Å": 2.427, "its_metals": "In at 1.74 Å (4 O)", "Bader_charge_e": -0.34}], "atoms_within_3.5_Å_of_the_moving_H_xyz": "H 0.00 0.00 0.00; In -1.66 -0.34 -0.35; O 2.28 0.62 -0.58; O 1.50 -1.95 -0.23; Ga 2.31 -0.87 1.05; O -2.03 1.74 0.20; In 1.70 -0.89 -1.96; O 1.71 0.51 2.15; O -1.41 -2.51 -0.34; O -1.65 0.49 -2.40; In 2.03 2.39 1.40", "imaginary_wavenumber_cm⁻¹": 151}, "end": {"hydrogen_is": "H on metal", "hydrogen": [{"nearest_O_Å": 2.906, "its_metals": "In at 1.77 Å (4 O)", "Bader_charge_e": -0.39}]}, "end_over_the_start_eV": {"r²SCAN": -0.05, "HSE06": -0.03, "DD-PBE0": -0.03, "HISS": -0.03, "HSE06, relaxed": -0.04}, "barrier_eV": {"r²SCAN": 0.81, "HSE06": 0.8, "DD-PBE0": 0.8, "HISS": 0.81, "HSE06, relaxed": 0.79}, "barrier's_range_across_methods": {"eV": 0.02, "percent_of_their_mean": 3}, "zero-point_change_eV": -0.02, "rates": {"100 °C": {"prefactor_THz": 120.0, "log10_of_the_rate_per_second": {"r²SCAN": 3.1, "HSE06": 3.3, "DD-PBE0": 3.3, "HISS": 3.1, "HSE06, relaxed": 3.4}, "range_in_decades": 0.3, "H's_rate_over_D's": 1.2}, "250 °C": {"prefactor_THz": 130.0, "log10_of_the_rate_per_second": {"r²SCAN": 6.3, "HSE06": 6.4, "DD-PBE0": 6.4, "HISS": 6.3, "HSE06, relaxed": 6.5}, "range_in_decades": 0.2, "H's_rate_over_D's": 1.2}, "400 °C": {"prefactor_THz": 130.0, "log10_of_the_rate_per_second": {"r²SCAN": 8.0, "HSE06": 8.1, "DD-PBE0": 8.1, "HISS": 8.1, "HSE06, relaxed": 8.2}, "range_in_decades": 0.2, "H's_rate_over_D's": 1.2}}}]}], "note_on_the_runs": "A run of rough relaxations has up to four, with the time of all and the steps of the longest.", "run_times": ["rough r²SCAN relaxations of a search, in our DFT code, 16 runs (172 atoms): 68 to 550 s each on 8 vCPUs (AMD EPYC).", "rough r²SCAN bands, with their saddles and descents, in our DFT code, 65 runs (172 atoms): 126 to 3,015 s each on 8 vCPUs (AMD EPYC, Intel Xeon).", "r²SCAN saddle search and single point, in our DFT code, 6 runs (172 atoms): 258 to 426 s each on 8 vCPUs (AMD EPYC).", "single points in HSE06, DD-PBE0, HISS, with the search for lower states, in our DFT code, 9 runs (172 atoms): 40 to 62 s each on one H200.", "HSE06 saddle search and single point, in our DFT code, 5 runs (172 atoms): 30 to 37 s each on one H200.", "r²SCAN relaxation and single point, in our DFT code, 5 runs (172 atoms): 221 to 302 s each on 8 vCPUs (AMD EPYC).", "single points in HSE06, DD-PBE0, HISS, with the search for lower states, in our DFT code (172 atoms): 55 s on one H100.", "HSE06 relaxation and single point, in our DFT code (172 atoms): 28 s on one H100.", "the whole cell's rough r²SCAN force constants, by finite differences, in our DFT code, 7 runs (172 atoms): 178 to 206 s each on one H200.", "HSE06 relaxation and single point, in our DFT code, 4 runs (172 atoms): 25 to 32 s each on one H200.", "the whole cell's rough r²SCAN force constants, by finite differences, in our DFT code (172 atoms): 229 s on one H100.", "single points in r²SCAN, HSE06, DD-PBE0, HISS, with the search for lower states, in our DFT code, 2 runs (172 atoms): 46 to 82 s each on one H100."]}